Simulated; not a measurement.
{"formula": "Co2OF3", "space_group": "C2/m", "property": "effective masses", "method": {"name": "r²SCAN+U without spin–orbit coupling or phonons, as the bare bands' conductivity masses, averaged over each edge's carriers at 300 K", "program": "The DFT code and BoltzTraP2 26.3.1"}, "notes": ["A carrier's mass is the harmonic mean over directions.", "The distance to the next band is the least at one k-point, among the states within 0.1 eV of the edge.", "A density-of-states mass is that of one band with both spins which would hold as many carriers.", "The moments are held in their order, which a real crystal may have lost at 300 K. Another order, even of nearly the same energy, can halve or double a heavy mass.", "Values are capped at 50 mₑ. A heavier mass is only rough, and the interpolation's noise can make it far too light.", "These masses can depend strongly on the U, and with the same U two codes differed by a quarter in one of our tests. Real carriers in such a crystal may hop as small polarons, which are left out.", "Coordinates of k are in the reciprocal axes of the conventional cell.", "The remaining notes are on the crystal's structure and ground state.", "In our tests on five chlorides and bromides, the gap in r²SCAN with a U was up to 1.5 eV too narrow. We have tested no fluoride, whose gap may be several eV too narrow.", "r²SCAN+U can choose the wrong magnetic order, or give one to a crystal that really has none."], "caution": "Some of these results are doubtful; see the notes after them.", "values": {"electron_mass_mₑ": 8.0, "electron_masses_by_direction_mₑ": {"along b": 3.8, "at 6° from a": 9.9, "at 6° from the normal to the ab plane": "over 50"}, "electron_density_of_states_mass_mₑ": 4.3, "effective_density_of_conduction_states_at_300_K_per_cm3": 2.3e+20, "conduction_bottom_at": "zone-boundary point k = (1, 0, 0)", "distance_to_the_next_conduction_band_of_its_spin_eV": 0.21, "distance_to_the_conduction_bottom_of_the_other_spin_eV": 0.55, "hole_mass_mₑ": 14, "hole_masses_by_direction_mₑ": {"along a": 8.8, "along b": 9.6, "normal to the ab plane": "over 50"}, "hole_density_of_states_mass_mₑ": 7.0, "effective_density_of_valence_states_at_300_K_per_cm3": 4.6e+20, "valence_top_at": "zone-boundary point k = (1, 0, −0.5)", "distance_to_the_next_valence_band_of_its_spin_eV": 0.06, "distance_to_the_valence_top_of_the_other_spin_eV": 0.28}, "structure": {"cell": {"a": 8.983, "b": 6.531, "c": 8.995, "beta": 93.31}, "sites": [["Co", "2a", 0, 0, 0], ["Co", "2d", 0, 0.5, 0.5], ["Co", "4i", 0.1471, 0, 0.6142], ["Co", "4i", 0.2405, 0, 0.2625], ["Co", "4i", 0.3934, 0, 0.8952], ["O", "4g", 0, 0.2806, 0], ["O", "4i", 0.278, 0, 0.4795], ["F", "4h", 0, 0.1912, 0.5], ["F", "4i", 0.0101, 0, 0.2334], ["F", "4i", 0.2252, 0, 0.0351], ["F", "4i", 0.4699, 0, 0.2713], ["F", "8j", 0.2424, 0.3087, 0.2416]], "relaxed_in": "r²SCAN+U (U = 2.3 eV on Co)", "starting_structure": "a calculated one from the Materials Project"}, "ground_state": {"method": "r²SCAN+U", "program": "dft", "energy_above_hull_meV_per_atom": 69, "magnetic_order": "ferrimagnetic", "kind_of_order_is_decided_in_this_method": false}, "notes_on_the_results": {"notes": ["Electrons, whose edge lies at the zone-boundary point k = (1, 0, 0): 3.79 mₑ along b, 9.88 at 6° from a and 90 at 6° from the normal to the ab plane, with a harmonic mean of 7.98. Their density-of-states mass, that of one band with both spins which would hold as many carriers as all their valleys do, is 4.32 mₑ. At the edge's own wavevector, the next band of its spin lies 0.49 eV higher. Among the states within 0.1 eV of the edge, that vertical distance falls to about 0.21 eV. The other spin's edge lies about 0.55 eV higher.", "Holes, whose edge lies at the zone-boundary point k = (1, 0, −0.5): 8.76 mₑ along a, 9.56 along b and 1600 normal to the ab plane, with a harmonic mean of 13.7. Their density-of-states mass, that of one band with both spins which would hold as many carriers as all their valleys do, is 6.97 mₑ. At the edge's own wavevector, the next band of its spin lies 0.25 eV lower. Among the states within 0.1 eV of the edge, that vertical distance falls to about 0.06 eV. The other spin's edge lies about 0.28 eV lower.", "HSE06 puts the valence top at zone-boundary point k = (0, 0, 0.5), so the holes' masses may differ from these.", "The gap of these bands, 0.86 eV, is well under HSE06's, 1.89, but HSE06 can overstate the gaps of such compounds, so either may be the nearer.", "The remaining notes are on the crystal's structure and ground state.", "Another structure of this formula, one from the Materials Project in space group Imma, lies 8 meV per atom below the crystal."], "on_the_method": {"known_error": "We have no test on magnets or on bands as narrow as its electrons' and holes', whose masses depend strongly on the functional and the U, and whose real carriers often hop as small polarons."}}, "run_times": {"this_property": ["r²SCAN+U single point with band energies, 4 runs (24 atoms, 144 k-points, spin-polarised): from 47 s (bands at 72 k-points) to 2.3 min (bands at 320 k-points) on 16 vCPUs (Intel Xeon), summing to 5.9 min.", "BoltzTraP2, band interpolation and Boltzmann transport (24 atoms, 10 bands, 267 irreducible k-points): 6 s on 4 vCPUs (AMD EPYC).", "Together these used 95 vCPU-minutes."]}}